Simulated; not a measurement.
{"formula": "Sc4FeGe8", "space_group": "Pmm2", "property": "magnetic ground state among collinear orders", "method": {"name": "r²SCAN", "program": "dft", "known_error": "On metals of V to Ni other than oxides and halides in our tests, it told rightly whether a magnet has a net moment or is an antiferromagnet in 82 of 96, made strong magnets' net moments 14% too large on average, and gave moments to 13 of 22 that have no magnetic order. Its competing phases and elements may have used any of our builds. Put on one zero, their energies agreed within 0.13 meV per atom in nine of ten, but about one magnetic run in fifty ended in another state."}, "notes": ["The moments are spins alone, and a site's is that within a sphere whose radius is about 0.4 of its atom's shortest bond.", "A label such as Sc1 counts that element's sites, in the structure's order.", "r²SCAN puts the magnetic metals Cr, Fe and Co too low in energy beside many of their compounds, so one that has been made can seem unstable, most of all where that element is among its competing phases.", "Plain r²SCAN's moments in the antiferromagnetic metals that we tested were about right where the measured ones are large, but 1 to 2 μB too high where those are about 2 μB or less. Plain r²SCAN also gives moments, small or large, to many metals that have no magnetic order."], "caution": "Some of these results are doubtful; see the notes after them.", "structure": {"cell": {"a": 3.856, "b": 3.941, "c": 15.324}, "sites": [["Sc", "1a", 0, 0, 0], ["Sc", "1b", 0, 0.5, 0.4866], ["Sc", "1c", 0.5, 0, 0.2009], ["Sc", "1d", 0.5, 0.5, 0.6943], ["Fe", "1a", 0, 0, 0.7843], ["Ge", "1a", 0, 0, 0.3456], ["Ge", "1a", 0, 0, 0.634], ["Ge", "1b", 0, 0.5, 0.1587], ["Ge", "1b", 0, 0.5, 0.8631], ["Ge", "1c", 0.5, 0, 0.5267], ["Ge", "1c", 0.5, 0, 0.8659], ["Ge", "1d", 0.5, 0.5, 0.0485], ["Ge", "1d", 0.5, 0.5, 0.3413]], "relaxed_in": "r²SCAN", "starting_structure": "a guess, made by putting other elements into a known structure and scaling its cell"}, "values": {"magnetic_order": "antiferromagnetic", "kind_of_order_is_decided_in_this_method": true, "net_moment_μB_per_formula_unit": 0.0, "site_moments_μB": {"Sc1": [0.03, -0.03], "Fe": [1.83, -1.83]}, "list_of_orders": [{"order": "the ground state's order (spins opposed in all of the Fe–Fe pairs at 3.85 Å, all at 3.93 Å and none at 15.39 Å)", "energy_meV_per_magnetic_atom": -67}, {"order": "spins opposed in all of the Fe–Fe pairs at 3.85 Å, all at 3.93 Å and all at 15.39 Å", "energy_meV_per_magnetic_atom": -62}, {"order": "spins opposed in all of the Fe–Fe pairs at 3.85 Å, none at 3.93 Å and none at 15.39 Å", "energy_meV_per_magnetic_atom": -34}, {"order": "spins opposed in all of the Fe–Fe pairs at 3.85 Å, none at 3.93 Å and all at 15.39 Å", "energy_meV_per_magnetic_atom": -30}, {"order": "parallel spins", "energy_meV_per_magnetic_atom": 0}]}, "ground_state": {"method": "r²SCAN", "program": "dft", "energy_above_hull_meV_per_atom": 77}, "notes_on_the_results": {"notes": ["By their coarse meshes of k-points, the list's energies can be several meV off.", "Spins are opposed in all of the Fe–Fe pairs at 3.86 Å and in all at 3.94 Å. The spins form alternating (110) layers, 2.8 Å apart.", "This is the lowest state found from 13 collinear starts. The list's distances and energies, per Fe, are from rougher runs with fewer k-points, on the structure relaxed from parallel spins. With the two compared states relaxed and with the full k-points, this state lies 62 meV per Fe below parallel spins. The list leaves out further states, from −11.7 up."]}}